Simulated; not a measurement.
{"formula": "Ni7AlSn2As2", "space_group": "I4/mmm", "property": "Mössbauer parameters", "of": {"nucleus": "119Sn"}, "method": {"name": "r²SCAN", "program": "dft", "known_error": "In our tests its isomer shifts missed 27 measured ones by 0.12 mm/s on average, and its splittings were typically a quarter off, and too large for tin(II)."}, "notes": ["The parameters are for atoms at rest. Velocities are for the γ ray of 23.87 keV. The splitting has the sign of eQVzz, for the excited level's tabulated quadrupole moment Q of −132 mb (Stone, IAEA, INDC(NDS)-0833, 2021).", "The isomer shift is against CaSnO₃ or SnO₂, from the density at the nucleus by a straight line that is fitted to the measured shifts of 27 sites. How well it ranks similar crystals hasn't been tested.", "Spin–orbit coupling is left out, which can move the gradients at and beside Sn. In our tests it moved some heavy elements' by next to nothing, and Bi's in Bi₂Se₃ by over half."], "structure": {"cell": {"a": 3.539, "c": 28.867}, "sites": [["Ni", "2a", 0, 0, 0], ["Ni", "4e", 0, 0, 0.1923], ["Ni", "8g", 0, 0.5, 0.0615], ["Al", "2b", 0, 0, 0.5], ["Sn", "4e", 0, 0, 0.2873], ["As", "4e", 0, 0, 0.1124]], "relaxed_in": "r²SCAN", "starting_structure": "a calculated one from the Alexandria database"}, "values": {"sites": {"Sn": {"isomer_shift_mm_per_s": 2.08, "quadrupole_splitting_mm_per_s": -0.53, "Vzz_1e21_V_per_m2": 6.4, "asymmetry": 0, "Vzz_axis": "along c (towards a neighbouring Ni)"}}}, "ground_state": {"method": "r²SCAN", "program": "dft", "energy_above_hull_meV_per_atom": 76, "magnetic_order": "none"}, "notes_on_the_results": {"notes": ["By Löwdin's projections, Sn's valence shell holds 1.56 s and 2.63 p electrons, of which the p orbital along the axis of Vzz holds 0.85 electrons, and the two across it 0.89 each on average. These counts move charge from anions to cations, so they compare only between sites with like neighbours, and to about 0.03 electron. In our tests an imbalance of under 0.2 electron followed the gradient poorly. In a few test crystals an s electron was worth about +3.6 mm/s of shift, and a p electron −0.4."]}, "run_times": {"this_property": ["r²SCAN single point with electric field gradients (12 atoms, 1,323 k-points): 18 s on 16 vCPUs (AMD EPYC).", "r²SCAN single point with electric field gradients (12 atoms, 484 k-points): 48 s on 4 vCPUs (Intel Xeon).", "r²SCAN single point (12 atoms, 484 k-points): 71 s on 4 vCPUs (Intel Xeon).", "Together these used 13 vCPU-minutes."]}}